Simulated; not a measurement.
{"series": "The Si adatom on IrSi (MnP type)", "what_changes": "the face", "about": "These values are gathered from the members' own records, and the series may have further members that aren't given here. A pair of members is compared in the methods that have both. The methods disagree on it if two put it in opposite orders, each by more than any stated margin, and it's otherwise too close to tell if one is within that margin. Signs are counted likewise. A percentage is null where the mean size is within the margin. Agreement between methods doesn't show that they're right.", "quantities": [{"quantity": "its migration barrier in the easiest direction, in eV", "methods_and_checks": ["Plane-wave DFT, on the structures of each member's meta-GGA, which began from a learned potential's search. PBEsol and RPBE are single points. A migration barrier is the highest saddle of the lowest route found on which the defect advances without end, over the lowest form that has the same atoms, which needn't lie on that route. The faces are bare and relaxed, and are ideal cuts unless a note says otherwise. A plane's energy here is the mean of an ideal cut's two sides, so a single face of another plane can be lower. This method missed its lab check. The main method differed from 11 measured barriers of a metal's own adatom, on faces of Al, Cu, Ir, Rh and W, by 22% on average (9 too high), and gave no value for 1 more. Our limit for passing is 20%. Vacancies, formation energies and compounds' faces are unchecked."], "members": [{"member": "(010)", "note": "Its cell has 96 sites. In r²SCAN the Ir adatom on (010) forms for under 0.15 eV, so in equilibrium this face wouldn't stay as it was cut.", "r²SCAN": 0.72, "PBEsol": 0.83, "RPBE": 0.63}, {"member": "(011)", "note": "Its cell has 104 sites.", "r²SCAN": 0.49, "PBEsol": 0.54, "RPBE": 0.43}], "agreement": {"margin": 0.05, "all methods": {"on_each_member's_sign": {"agree": 2, "disagree": 0}, "on_each_pair's_order": {"agree": 1, "disagree": 0}}, "PBEsol against r²SCAN": {"on_each_member's_sign": {"agree": 2, "disagree": 0}, "on_each_pair's_order": {"agree": 1, "disagree": 0}, "mean_difference": 0.08, "mean_absolute_difference_as_percent_of_the_mean_size": 13.2, "mean_absolute_difference_in_changes_between_members_as_percent_of_their_mean_size": 26.1}, "RPBE against r²SCAN": {"on_each_member's_sign": {"agree": 2, "disagree": 0}, "on_each_pair's_order": {"agree": 1, "disagree": 0}, "mean_difference": -0.075, "mean_absolute_difference_as_percent_of_the_mean_size": 12.4, "mean_absolute_difference_in_changes_between_members_as_percent_of_their_mean_size": 13.0}}}, {"quantity": "its activation energy in the easiest direction, with its effective formation from the bulk at the exact composition, in eV", "methods_and_checks": ["Plane-wave DFT, on the structures of each member's meta-GGA, which began from a learned potential's search. PBEsol and RPBE are single points. A migration barrier is the highest saddle of the lowest route found on which the defect advances without end, over the lowest form that has the same atoms, which needn't lie on that route. The faces are bare and relaxed, and are ideal cuts unless a note says otherwise. A plane's energy here is the mean of an ideal cut's two sides, so a single face of another plane can be lower. This method missed its lab check. The main method differed from 11 measured barriers of a metal's own adatom, on faces of Al, Cu, Ir, Rh and W, by 22% on average (9 too high), and gave no value for 1 more. Our limit for passing is 20%. Vacancies, formation energies and compounds' faces are unchecked."], "members": [{"member": "(010)", "note": "Its cell has 96 sites. In r²SCAN the Ir adatom on (010) forms for under 0.15 eV, so in equilibrium this face wouldn't stay as it was cut. The crystal distorts easily: one vacancy or antisite can shift half of the bulk cell's atoms by about 0.05 Å or more, so its defects' energies and entropies may depend on the cell more than most crystals' do. ", "r²SCAN": 1.58, "PBEsol": 1.54, "RPBE": 1.43}, {"member": "(011)", "note": "Its cell has 104 sites. The crystal distorts easily: one vacancy or antisite can shift half of the bulk cell's atoms by about 0.05 Å or more, so its defects' energies and entropies may depend on the cell more than most crystals' do. ", "r²SCAN": 1.34, "PBEsol": 1.25, "RPBE": 1.24}], "agreement": {"margin": 0.05, "all methods": {"on_each_member's_sign": {"agree": 2, "disagree": 0}, "on_each_pair's_order": {"agree": 1, "disagree": 0}}, "PBEsol against r²SCAN": {"on_each_member's_sign": {"agree": 2, "disagree": 0}, "on_each_pair's_order": {"agree": 1, "disagree": 0}, "mean_difference": -0.065, "mean_absolute_difference_as_percent_of_the_mean_size": 4.5, "mean_absolute_difference_in_changes_between_members_as_percent_of_their_mean_size": 20.8}, "RPBE against r²SCAN": {"on_each_member's_sign": {"agree": 2, "disagree": 0}, "on_each_pair's_order": {"agree": 1, "disagree": 0}, "mean_difference": -0.125, "mean_absolute_difference_as_percent_of_the_mean_size": 8.6, "mean_absolute_difference_in_changes_between_members_as_percent_of_their_mean_size": 20.8}}}]}